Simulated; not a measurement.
{"material": "amorphous In₃₇Sn₃₆Zn₂₇ oxide", "nominal_atomic_percent": {"In": 14.54, "O": 60.71, "Sn": 14.15, "Zn": 10.61}, "how_its_cells_were_made": "The learned potential PET-MAD-S 1.6 cooled 6 melts of about 99 atoms (starting temperature 3400 to 4000 K) at 75 to 87 K/ps, with its pressure corrected to DFT's, to 45% of their starting temperature, and then to 300 K in a few ps. VASP, in r²SCAN+rVV10 without spin, then relaxed each glass's atoms and volume at 0 K. Springs kept the hot anions from pairing. So fast a quench leaves more disorder than a real glass has, and the composition may really crystallise or unmix.", "cell": "Number 1 of 6. One cell's values scatter about the glass's.", "atoms_in_the_cell": {"In": 14, "O": 60, "Sn": 14, "Zn": 11}, "structure": {"method": "A learned potential's quench, last relaxed in r²SCAN+rVV10 by our DFT code.", "cubic_cell_side_angstrom": 10.714, "positions_angstrom": {"In": [[8.92, 2.9, 8.57], [0.91, 2.99, 10.49], [4.78, 7.56, 6.89], [6.07, 3.38, 9.6], [6.17, 0.62, 7.38], [6.47, 4.46, 6.85], [0.81, 5.64, 8.52], [7.86, 8.1, 5.86], [0.59, 8.86, 3.9], [6.62, 0.9, 0.79], [8.87, 9.44, 10.4], [5.19, 7.17, 3.61], [7.66, 9.19, 2.8], [4.0, 5.78, 9.93]], "O": [[1.62, 9.45, 8.18], [6.66, 6.52, 6.71], [7.63, 0.48, 5.83], [3.93, 9.09, 5.6], [1.46, 2.51, 4.28], [0.13, 9.87, 10.28], [3.42, 7.98, 2.84], [3.69, 5.12, 1.34], [0.58, 4.86, 6.47], [4.23, 6.33, 5.29], [0.95, 10.15, 5.61], [5.14, 2.4, 0.75], [8.62, 5.35, 1.53], [7.0, 2.5, 7.7], [8.83, 8.04, 1.37], [10.29, 2.73, 1.61], [2.13, 2.56, 1.53], [6.38, 8.67, 4.43], [6.04, 8.03, 1.78], [7.41, 3.7, 5.17], [0.58, 10.55, 2.66], [1.98, 1.59, 9.11], [4.35, 10.16, 8.18], [7.33, 3.11, 2.6], [0.07, 7.09, 9.92], [8.53, 6.6, 4.39], [5.28, 1.37, 5.46], [10.06, 1.63, 9.77], [7.31, 10.61, 9.41], [10.23, 1.89, 6.94], [5.25, 10.05, 0.13], [0.97, 7.34, 5.31], [5.95, 5.09, 0.19], [3.18, 3.86, 6.17], [0.88, 5.12, 1.27], [10.32, 4.26, 9.47], [4.85, 7.44, 8.98], [9.24, 9.3, 4.51], [2.75, 10.26, 0.57], [3.42, 0.52, 3.68], [6.41, 0.38, 3.05], [4.8, 4.49, 8.24], [9.74, 10.01, 7.52], [9.47, 7.19, 7.07], [7.71, 2.48, 10.45], [6.22, 5.49, 2.98], [7.57, 7.78, 9.78], [10.03, 4.36, 4.04], [8.4, 10.66, 1.39], [4.68, 1.9, 8.84], [4.68, 3.26, 3.66], [2.8, 1.43, 6.58], [6.49, 9.08, 7.24], [2.07, 5.23, 3.69], [2.39, 4.3, 9.37], [7.78, 4.73, 8.52], [2.86, 7.38, 0.2], [0.69, 7.54, 2.27], [9.22, 1.54, 4.14], [2.48, 6.58, 7.56]], "Sn": [[0.34, 0.37, 8.66], [2.81, 10.18, 6.74], [5.27, 4.0, 1.94], [8.05, 4.85, 3.58], [2.26, 0.66, 2.1], [7.09, 1.83, 4.35], [3.46, 2.28, 4.82], [3.24, 3.0, 8.02], [2.35, 5.75, 5.69], [6.01, 9.04, 9.24], [9.64, 0.3, 5.72], [2.39, 6.45, 2.03], [0.87, 3.75, 2.83], [10.14, 6.58, 1.02]], "Zn": [[8.11, 6.57, 8.36], [0.28, 8.44, 6.99], [1.54, 8.6, 10.2], [3.75, 0.47, 9.84], [7.01, 6.67, 0.78], [0.09, 3.15, 5.61], [4.18, 8.78, 1.16], [9.75, 0.98, 2.33], [8.63, 3.48, 0.99], [5.07, 10.26, 4.38], [10.1, 6.09, 5.42]]}}, "density": {"method": "The volume that VASP's r²SCAN+rVV10 gave after the learned potential's quench.", "known_error": "It was 4% from the measured density (root mean square) in 45 oxide glasses and dense films.", "g_per_cm3": 6.68}, "thermal_conductivity": {"method": "Calculated by the harmonic theory of Allen and Feldman, in r²SCAN+rVV10 without spin, by our plane-wave PAW DFT code. That relaxed the cell's atoms again at its volume, to 0.003 eV/Å, and found its force constants by perturbation theory, at 500 eV and Γ. They were interpolated to 4×4×4 wavevectors, with the long-ranged forces of the Born charges. A mode's diffusivity sums its couplings to the others by the heat flux, and we gave that sum's delta function a Gaussian's standard deviation of 1 meV, which is four spacings of the lower half of the modes. The modes have Bose–Einstein statistics, and the structure is frozen at every temperature. Anharmonicity, the long free paths of sound waves, any electrons' heat and a film's interfaces are left out.", "known_error": "It usually reads low, and it failed its check on films. For about 55 bulk oxide glasses at room temperature, it gave a median 0.8 of the measured value, and 0.65 to 1.1 for eight in ten. About a quarter of those were measured as diffusivities, which we multiplied by our own heat capacities. For 19 oxide and nitride films the median was 0.8 too, but that range was 0.5 to 1.6, and it predicted the changes between one laboratory's films no better than assuming none. In–Zn and In–Ga–Zn oxides read 0.45 to 0.75, and no oxide of Hf or Zr could be checked. Other temperatures are nearly unchecked, and the cold values can be much lower still, as Si₃N₄'s was at 100 K.", "at_300_k_w_per_m_k": 0.858, "along_x_y_and_z_at_300_k_w_per_m_k": [0.85, 0.878, 0.844], "by_temperature_w_per_m_k": {"100 K": 0.475, "150 K": 0.631, "200 K": 0.737, "250 K": 0.809, "300 K": 0.858, "400 K": 0.916, "500 K": 0.947, "600 K": 0.966}}, "dielectric_response": {"method": "Perturbation theory in r²SCAN+rVV10 by our DFT code, on a shifted 2×2×2 mesh, with the ions' part from the harmonic modes at Γ. One soft mode can dominate that part in a cell.", "known_error": "These weren't themselves checked against measurements. In 356 oxide cells both constants were a median 2% above those of a method in VASP, whose static constant erred by about 25% against measured oxides. That one was 1.6 to 1.8 times too high for five of nine films with much La or Zr, and only 0.4 to 0.6 of the four highest measured constants, those of Nb₂O₅, SrTa₂O₆, LaLuO₃ and a bismuth borate.", "electronic_dielectric_constant": 4.45, "static_dielectric_constant": 14.7, "mean_born_charges_e": {"In": 3.35, "O": -2.11, "Sn": 3.98, "Zn": 2.2}}, "run_times": ["r²SCAN+rVV10 relaxation, perturbation theory with a field and Allen–Feldman sums in our DFT code (99 atoms): 631 s on 16 vCPUs (AMD EPYC)."]}